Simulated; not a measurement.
{"what": "The passage of one W atom through monolayer 1H-WSe₂ with O in place of one Se of the upper face.", "series": ["Metals through monolayer 1H-WSe₂ with O in place of one Se of the upper face (the metal changes)", "W through openings in monolayer 1H-WSe₂ (the opening changes)", "W through sheets with O in place of one chalcogen of the upper face (the sheet changes)"], "method": "Plane-wave PAW DFT in our DFT code, with a smooth cutoff about 540 eV, Gaussian smearing of 0.01 eV, a dipole correction and a search for lower electronic states at each minimum and top. Structures, and every value that names no other method, are from r²SCAN+rVV10 on Γ alone, at its own lattice constant. The values of HSE06+rVV10, rev-vdW-DF2, RPBE are single points at those structures, and not their own minima or saddles. HSE06's rVV10 has our DFT code's own fitted damping. RPBE has no dispersion. Each value under energies includes the change that r²SCAN+rVV10 gave on a Γ-centred 3×3 k-mesh. The periodic cell is neutral, with one guest, and the sheet free-standing, with no substrate, metal film or field. Energies are static, with no zero-point or thermal terms, and with collinear spin and no spin–orbit coupling.", "search": "The learned potential PET-MAD-S 1.6 proposed the structures: it dropped the atom on up to ten spots of each face (or of one, where they're alike) and put it at 16 random places in the sheet, all within 2.5 Å of the defect's middle, and relaxed 14 ways through, of which 1 had its minima relaxed in DFT. The minima and tops given here were then relaxed in r²SCAN+rVV10, with every atom free and the cell fixed, the tops by a climbing elastic band. The atom was also dropped into the widest channel in r²SCAN+rVV10 itself. The path is the lowest over all those hops, which may be joined through copies by symmetry. Hops that looked far lower than the highest weren't climbed. No path was tried on which the atom stays behind in place of one of the sheet's, so a lower route may exist.", "lab_check": "The barriers are unchecked, as we found no measured one for a metal's passage through a known opening. Against related measurements, mostly on supported sheets or bulk crystals, r²SCAN+rVV10 missed two of our marks. Taking a top under the free atom's energy plus 0.3 eV as passable, it gave 4 of 5 reported outcomes (3 of them inferred with DFT's help), but not the only one that was blocked, Au at bilayer silica. For K on graphene it gave a binding 46% (0.46 eV) stronger, and a height just over 7% lower, than those on graphite, against marks of 25% and 7%. It met our marks on 6 bond lengths in graphene's holes (1.2% off on average; 4 are EXAFS fits of N-doped carbon powders) and on adatoms' sites and magnetism (5 of 6 right, but not Co's site).", "known_errors": "The search can miss a lower path or minimum. A second one, with other random starts and twice the effort, moved 5 of 58 random cases' barriers by over 0.1 eV: one down by 0.4 eV (53%), and four up by 8 to 14%. Another learned potential led DFT to a barrier over 0.1 eV lower in 2 of 27 (by 4 to 5%), and to such a deeper minimum in 1 of 28 (by 7% of its binding). Cells about twice as large moved 10 barriers by 0.05 eV on average (1.5% of their mean, but 45% of the smallest), and their binding energies by up to 7%, though the cases that depend most on the k-mesh weren't among them. In 4 cases VASP, on the same structures, differed by up to 0.02 eV in the barrier (at most 8%) and up to 0.13 eV in the binding energy (29% of that one).", "definitions": "A minimum counts if the guest has pulled none of the sheet's atoms from its place and lies within 3.3 Å of the defect's axis, or else only where no other was found. A landing is the lowest such one that an atom dropped from that side relaxed into, which can lie within the sheet, or at which the proposed paths stopped at over 2.2 Å from the middle on that side, if the way from there has the same top. A barrier is the path's top over that landing, so it leaves out the energy to get away again afterwards. The binding energy is the free atom's and the empty sheet's, less that of the deepest minimum that counts, which needn't lie on the path. A height is over the sheet's middle plane, as that lies about the atom. The solid metal is bcc W.", "doubts": ["Some of these results are doubtful; see the notes after them."], "empty_sheet": {"cell": "W27Se53O1", "unstrained_lattice_constant_A": 3.299, "faces_are_alike": false, "widest_straight_channel_radius_to_the_nuclei_A": 1.84, "cell_moment_muB": {"r²SCAN+rVV10": 0.0, "HSE06+rVV10": 0.0, "rev-vdW-DF2": 0.0, "RPBE": 0.0}, "highest_filled_and_lowest_empty_level_from_the_upper_vacuum_eV": {"r²SCAN+rVV10": [-5.39, -3.72], "HSE06+rVV10": [-5.61, -3.57]}, "about": "This is the lowest form that was found from starts near the plain cut. One whose atoms have hopped to other sites could be lower.", "largest_move_as_the_opening_relaxed_A": 0.24}, "free_atom_moment_muB": {"r²SCAN+rVV10": 6.0, "HSE06+rVV10": 6.0, "rev-vdW-DF2": 6.0, "RPBE": 6.0}, "outcome": "A trap lies on the path, out of which the atom has to climb about 3.2 eV in r²SCAN+rVV10, more than the barrier from above. On the way from below the atom meets a trap, out of which it has to climb about 2.5 eV in r²SCAN+rVV10, more than the barrier from that side. A negative barrier means that those single points put the top's structure under the landing's, so that they show no barrier at that structure. In r²SCAN+rVV10 the cell's moment is 0 μB at the upper landing and 4 at the top, so the barrier assumes that the spin changes freely on the way.", "energies": {"barrier_from_above_eV": {"r²SCAN+rVV10": 1.42, "HSE06+rVV10": 1.42, "rev-vdW-DF2": 1.65, "RPBE": 1.23}, "barrier_from_below_eV": {"r²SCAN+rVV10": 0.16, "HSE06+rVV10": 0.16, "rev-vdW-DF2": -0.13, "RPBE": 0.1}, "binding_energy_eV": {"r²SCAN+rVV10": 3.32, "HSE06+rVV10": 3.34, "rev-vdW-DF2": 3.85, "RPBE": 2.59}, "top_over_the_free_atom_eV": {"r²SCAN+rVV10": -0.85, "HSE06+rVV10": -0.83, "rev-vdW-DF2": -1.22, "RPBE": -0.37}, "top_over_the_deepest_minimum_eV": {"r²SCAN+rVV10": 2.47, "HSE06+rVV10": 2.5, "rev-vdW-DF2": 2.63, "RPBE": 2.21}, "deepest_minimum_over_the_solid_metal_eV": {"r²SCAN+rVV10": 5.04}, "top_over_the_solid_metal_eV": {"r²SCAN+rVV10": 7.51}, "deepest_minimum_over_an_adatom_on_the_perfect_sheet_eV": {"r²SCAN+rVV10": -2.14, "HSE06+rVV10": -2.16, "rev-vdW-DF2": -2.53, "RPBE": -2.0}, "top_over_an_adatom_on_the_perfect_sheet_eV": {"r²SCAN+rVV10": 0.33, "HSE06+rVV10": 0.34, "rev-vdW-DF2": 0.1, "RPBE": 0.22}}, "landing_from_above": {"height_A": 1.7, "nearest_neighbours_A": {"O": [2.06], "Se": [2.42, 2.42], "W": [2.65, 2.65, 2.71]}, "guest_hirshfeld_moment_muB": 0.0, "guest_bader_charge_e": 0.84, "sheet_bonds_opened": ["Se–W from 2.55 to 3.53 Å", "Se–W from 2.55 to 3.53 Å"], "largest_move_of_a_sheet_atom_A": 0.69, "cell_moment_muB": {"r²SCAN+rVV10": 0.0, "HSE06+rVV10": 0.0, "rev-vdW-DF2": 0.0, "RPBE": 0.0}, "highest_filled_and_lowest_empty_level_from_the_upper_vacuum_eV": {"r²SCAN+rVV10": [-4.84, -3.84], "HSE06+rVV10": [-5.12, -3.68]}}, "landing_from_below": {"height_A": -3.66, "nearest_neighbours_A": {"Se": [2.71, 2.75, 2.75]}, "guest_hirshfeld_moment_muB": 4.77, "guest_bader_charge_e": 0.34, "largest_move_of_a_sheet_atom_A": 0.05, "cell_moment_muB": {"r²SCAN+rVV10": 6.0, "HSE06+rVV10": 6.0, "rev-vdW-DF2": 6.0, "RPBE": 6.0}, "highest_filled_and_lowest_empty_level_from_the_upper_vacuum_eV": {"r²SCAN+rVV10": [-4.65, -3.73], "HSE06+rVV10": [-4.96, -3.59]}}, "deepest_minimum": {"nearest_neighbours_A": {"W": [2.24], "Se": [2.39, 2.39, 2.41]}, "guest_hirshfeld_moment_muB": 0.0, "guest_bader_charge_e": 0.9, "sheet_bonds_opened": ["Se–W from 2.53 to 3.79 Å", "Se–W from 2.54 to 3.58 Å", "Se–W from 2.53 to 3.79 Å"], "largest_move_of_a_sheet_atom_A": 1.03, "cell_moment_muB": {"r²SCAN+rVV10": 0.0, "HSE06+rVV10": 0.0, "rev-vdW-DF2": 0.0, "RPBE": 0.0}, "highest_filled_and_lowest_empty_level_from_the_upper_vacuum_eV": {"r²SCAN+rVV10": [-5.01, -3.62], "HSE06+rVV10": [-5.26, -3.48]}}, "top_of_the_path": {"height_A": -2.98, "nearest_neighbours_A": {"Se": [2.38, 2.49, 2.49], "W": [2.96]}, "guest_hirshfeld_moment_muB": 2.97, "guest_bader_charge_e": 0.6, "largest_move_of_a_sheet_atom_A": 0.43, "cell_moment_muB": {"r²SCAN+rVV10": 4.0, "HSE06+rVV10": 4.0, "rev-vdW-DF2": 4.0, "RPBE": 4.0}, "highest_filled_and_lowest_empty_level_from_the_upper_vacuum_eV": {"r²SCAN+rVV10": [-4.52, -4.16], "HSE06+rVV10": [-4.63, -4.02]}, "energy_of_bending_the_sheet_alone_eV": 0.79}, "lower_minimum_with_an_atom_of_the_sheet_out_of_its_place": {"under_the_deepest_that_counts_eV": 1.48, "height_A": 1.87, "from_the_axis_A": 0.66, "nearest_neighbours_A": {"O": [1.72], "W": [2.62, 2.62, 2.97], "Se": [2.66, 2.66]}, "sheet_bonds_opened": ["O–W from 2.06 to 3.97 Å", "O–W from 2.06 to 3.97 Å", "O–W from 2.06 to 3.46 Å"]}, "path": {"about": "From above to below, in r²SCAN+rVV10, without the finer mesh. Energies count from the landing from above, and the images' include the smearing's entropy.", "steps": [{"minimum_eV": 0.0, "height_A": 1.7, "nearest_neighbours_A": {"O": [2.06], "Se": [2.42, 2.42], "W": [2.65, 2.65, 2.71]}}, {"hop": "climbed", "top_eV": 0.77, "images_height_A": [1.7, 1.67, 1.81, 2.13, 1.97], "images_eV": [0.0, 0.47, 0.55, 0.77, 0.52], "images_cell_moment_muB": [0.0, 2.0, 2.0, 2.0, 0.0]}, {"minimum_eV": 0.52, "height_A": 1.97, "nearest_neighbours_A": {"O": [2.11], "W": [2.26], "Se": [2.38, 2.38]}}, {"hop": "climbed", "top_eV": 0.77, "images_height_A": [1.97, 2.13, 1.86, 1.53, 1.44, 1.41], "images_eV": [0.52, 0.77, 0.59, 0.39, -0.05, -0.7], "images_cell_moment_muB": [0.0, 2.0, 2.0, 0.0, 0.0, 0.0]}, {"minimum_eV": -0.7, "height_A": 1.41, "nearest_neighbours_A": {"O": [1.98], "W": [2.34, 2.77, 2.88], "Se": [2.47, 2.62, 2.67]}}, {"hop": "climbed", "top_eV": 0.1, "images_height_A": [1.41, 1.18, 0.96, 0.75, 0.34, -0.05], "images_eV": [-0.7, -0.1, -0.07, 0.0, 0.1, -0.43], "images_cell_moment_muB": [0, 0, 0, 0, 0, 0]}, {"minimum_eV": -0.43, "height_A": -0.05, "nearest_neighbours_A": {"O": [2.06], "Se": [2.5, 2.56, 2.63, 2.68, 2.69], "W": [2.5, 2.59, 2.63]}}, {"hop": "climbed", "top_eV": 0.53, "images_height_A": [-0.05, -0.28, -0.67, -0.83, -0.96, -1.02, -1.35, -1.6, -2.0], "images_eV": [-0.43, 0.0, 0.53, 0.25, 0.39, -0.25, -0.49, -1.0, -1.71], "images_cell_moment_muB": [0, 0, 0, 0, 0, 0, 0, 0, 0], "its_dips_relaxed": [{"minimum_eV": 0.25, "height_A": -0.82, "nearest_neighbours_A": {"O": [2.04], "Se": [2.34, 2.54, 2.74], "W": [2.52, 2.69, 2.94, 3.14]}}]}, {"minimum_eV": -1.71, "height_A": -2.0, "nearest_neighbours_A": {"Se": [2.29, 2.62, 2.62], "W": [2.58, 2.58, 3.02]}}, {"hop": "climbed", "top_eV": 1.45, "images_height_A": [-2.0, -1.84, -1.76, -1.6, -1.86, -2.36, -2.98, -3.67, -3.66], "images_eV": [-1.71, -0.82, 0.12, -1.04, 0.07, 1.27, 1.45, 1.27, 1.28], "images_cell_moment_muB": [0.0, 0.0, 0.0, 0.0, 0.0, 2.0, 4.0, 6.0, 6.0], "its_dips_relaxed": [{"minimum_eV": -1.07, "nearest_neighbours_A": {"W": [2.24], "Se": [2.39, 2.39, 2.41]}}]}, {"minimum_eV": 1.28, "height_A": -3.66, "nearest_neighbours_A": {"Se": [2.71, 2.75, 2.75]}}], "crosses_this_far_from_the_axis_A": 1.6}, "structures": {"about": "Cartesian positions in Å, from r²SCAN+rVV10, of the guest and of 24 of the sheet's atoms about its way.", "cell": [[14.846, 8.572, 0.0], [-14.846, 8.572, 0.0], [0.0, 0.0, 17.0]], "empty": ["W 3.28 -1.89 -0.03", "W 1.55 0.89 -0.09", "Se 3.20 0.01 1.63", "Se 3.30 0.01 -1.69", "W 4.93 0.96 0.00", "W -1.55 0.89 -0.09", "O 0.00 0.00 0.94", "Se 0.00 0.00 -1.90", "Se -1.61 2.77 1.63", "Se -1.66 2.85 -1.69", "W 0.00 3.79 -0.03", "Se 1.61 2.77 1.63", "Se 1.66 2.85 -1.69", "W 3.29 3.79 0.00", "Se 4.93 2.85 1.68", "Se 4.95 2.86 -1.65", "W -3.28 -1.89 -0.03", "Se -1.59 -2.78 1.63", "Se -1.64 -2.86 -1.69", "W 0.00 -1.79 -0.09", "Se 1.59 -2.78 1.63", "Se 1.64 -2.86 -1.69", "Se -3.20 0.01 1.63", "Se -3.30 0.01 -1.69"], "landing_from_above": ["W 1.38 -0.79 1.71", "W 3.41 -1.97 0.34", "W 1.29 0.93 -0.29", "Se 3.64 -0.05 2.15", "Se 3.28 -0.09 -1.45", "W 4.98 0.93 0.13", "W -1.73 1.00 -0.26", "O -0.25 0.15 0.88", "Se -0.21 0.12 -2.11", "Se -1.66 2.81 1.51", "Se -1.73 2.96 -1.83", "W -0.02 3.80 -0.13", "Se 1.54 2.69 1.54", "Se 1.69 2.91 -1.81", "W 3.28 3.75 0.01", "Se 4.94 2.88 1.72", "Se 4.95 2.78 -1.60", "W -3.30 -1.89 -0.13", "Se -1.56 -2.68 1.54", "Se -1.68 -2.92 -1.81", "W -0.17 -1.58 -0.29", "Se 1.86 -3.13 2.15", "Se 1.72 -2.80 -1.45", "Se -3.27 0.03 1.51", "Se -3.43 0.01 -1.83"], "landing_from_below": ["W 1.75 -1.01 -3.75", "W 3.28 -1.89 -0.05", "W 1.55 0.90 -0.12", "Se 3.20 0.01 1.61", "Se 3.30 0.02 -1.72", "W 4.94 0.96 0.01", "W -1.56 0.90 -0.08", "O 0.00 0.00 0.91", "Se -0.01 0.01 -1.95", "Se -1.61 2.77 1.64", "Se -1.67 2.85 -1.69", "W 0.00 3.78 -0.03", "Se 1.61 2.76 1.62", "Se 1.66 2.86 -1.71", "W 3.29 3.78 0.00", "Se 4.93 2.85 1.69", "Se 4.96 2.86 -1.65", "W -3.28 -1.89 -0.03", "Se -1.58 -2.77 1.62", "Se -1.64 -2.87 -1.71", "W 0.00 -1.79 -0.12", "Se 1.59 -2.77 1.61", "Se 1.63 -2.87 -1.72", "Se -3.21 0.01 1.64", "Se -3.30 0.02 -1.69"], "deepest_minimum": ["W 1.64 0.94 -1.31", "W 3.33 -1.88 -0.03", "W 1.33 0.77 0.90", "Se 3.47 -0.04 1.77", "Se 3.64 -0.19 -1.94", "W 5.01 0.96 -0.06", "W -1.69 0.84 -0.14", "O -0.34 -0.19 1.02", "Se -0.32 -0.19 -2.13", "Se -1.59 2.74 1.59", "Se -1.65 2.86 -1.68", "W 0.03 3.83 -0.03", "Se 1.70 3.03 1.77", "Se 1.66 3.25 -1.94", "W 3.34 3.86 -0.06", "Se 4.96 2.86 1.60", "Se 5.00 2.88 -1.70", "W -3.32 -1.92 -0.07", "Se -1.66 -2.83 1.61", "Se -1.71 -2.95 -1.74", "W -0.11 -1.88 -0.14", "Se 1.58 -2.75 1.59", "Se 1.65 -2.86 -1.68", "Se -3.28 -0.02 1.61", "Se -3.41 -0.01 -1.75"], "top_of_the_path": ["W 1.60 0.92 -3.17", "W 3.26 -1.92 -0.05", "W 1.57 0.91 -0.22", "Se 3.17 0.02 1.55", "Se 3.42 -0.03 -1.77", "W 4.96 0.98 0.00", "W -1.56 0.90 -0.14", "O 0.04 0.02 0.82", "Se -0.28 -0.16 -2.18", "Se -1.60 2.75 1.61", "Se -1.68 2.86 -1.73", "W -0.03 3.79 -0.05", "Se 1.61 2.74 1.55", "Se 1.69 2.97 -1.77", "W 3.33 3.80 0.00", "Se 4.93 2.85 1.69", "Se 4.99 2.88 -1.66", "W -3.28 -1.89 -0.03", "Se -1.57 -2.76 1.62", "Se -1.66 -2.91 -1.69", "W 0.00 -1.80 -0.14", "Se 1.58 -2.76 1.61", "Se 1.63 -2.89 -1.73", "Se -3.18 0.02 1.62", "Se -3.35 0.02 -1.69"]}, "notes_on_the_results": {"doubts": ["The top is a crossing of two electronic states, and not a smooth saddle. Other functionals would put that crossing elsewhere, so their single points there are probably too low."]}, "run_times": ["relaxation with r²SCAN+rVV10 in our DFT code (3 atoms): 8 s on 8 vCPUs (AMD EPYC).", "starting structures, relaxed by the learned potential PET-MAD-S 1.6 (81 atoms): 41 s on 4 vCPUs (AMD EPYC).", "r²SCAN+rVV10 relaxations in our DFT code, with searches for lower electronic states, 18 runs (81 to 82 atoms): 166 to 2,360 s each on 16 vCPUs (AMD EPYC, Intel Xeon).", "a search for resting places and paths, by the learned potential PET-MAD-S 1.6 (82 atoms): 2,905 s on 8 vCPUs (AMD EPYC).", "r²SCAN+rVV10 climbing elastic band in our DFT code, with a search for lower electronic states at its top, 8 runs (82 atoms): 786 to 9,677 s each on 16 vCPUs (AMD EPYC).", "single points in our DFT code, with searches for lower electronic states, by r²SCAN+rVV10, rev-vdW-DF2, RPBE, 6 runs (1 to 82 atoms): 75 to 1,698 s each on 16 vCPUs (AMD EPYC).", "HSE06+rVV10 single point in our DFT code, started from r²SCAN+rVV10's, with searches for lower electronic states, 6 runs (1 to 82 atoms): 14 to 64 s each on one H200.", "single points in our DFT code, with searches for lower electronic states, by r²SCAN+rVV10 (81 atoms): 284 s on 16 vCPUs (AMD EPYC).", "r²SCAN+rVV10 relaxation of the solid metal in our DFT code (1 atoms): 14 s on 8 vCPUs (AMD EPYC)."]}